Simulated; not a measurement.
{"formula": "TaPdZn2", "space_group": "P4/mmm", "property": "plasma frequency and Fermi velocity", "method": {"name": "r²SCAN", "program": "The DFT code and BoltzTraP2 26.3.1", "known_error": "In our tests on 28 metals, its plasma frequencies missed the measured ones by 13% in the median and were mostly too high, most of all in the magnets Fe and FeSn, at 1.7 and 2.6 times the measured."}, "notes": ["BoltzTraP2 interpolated the bands from 720 irreducible k-points. The sums over the Fermi surface are at 300 K, without spin–orbit coupling. The plasma frequency is Drude's, unscreened. All electrons are taken to have one mean free path λ, which isn't calculated. Correlations that make electrons heavier are left out."], "values": {"plasma_frequency_eV": 5.33, "rms_fermi_velocity_1e5_m_per_s": 6.62, "resistivity_times_mean_free_path_1e-16_ohm_m2": 12.1, "lowest_plasma_frequency_eV": 5.27, "highest_plasma_frequency_eV": 5.35, "resistivity_times_mean_free_path_along_best_axis_1e-16_ohm_m2": 11.8, "resistivity_times_mean_free_path_along_worst_axis_1e-16_ohm_m2": 12.7}, "structure": {"cell": {"a": 2.898, "c": 7.073}, "sites": [["Ta", "1a", 0, 0, 0], ["Pd", "1b", 0, 0, 0.5], ["Zn", "2h", 0.5, 0.5, 0.2691]], "relaxed_in": "r²SCAN", "starting_structure": "a calculated one from the Alexandria database"}, "ground_state": {"method": "r²SCAN", "program": "dft", "energy_above_hull_meV_per_atom": 112, "magnetic_order": "none"}, "notes_on_the_results": {"notes": ["The plasma frequency is 5.35 eV in the ab plane and 5.27 along c, with a root mean square of 5.33. On their own k-mesh, these sums have 0.37 states per eV and atom at the Fermi level.", "The resistivity times λ is 11.8 × 10⁻¹⁶ Ω m² in the ab plane and 12.7 along c, with a harmonic mean of 12.1."]}, "run_times": {"this_property": ["r²SCAN single point with band energies, 5 runs (4 atoms, 726 k-points): from 10 s (bands at 126 k-points) to 21 s (bands at 720 k-points) on 4 vCPUs (Intel Xeon), summing to 73 s.", "BoltzTraP2, band interpolation and Boltzmann transport, 3 runs (4 atoms, 3 bands): from 8 s (720 irreducible k-points) to 9 s (315 irreducible k-points) on 4 vCPUs (Intel Xeon), summing to 26 s.", "Together these used 6.6 vCPU-minutes."]}}